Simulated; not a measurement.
{"formula": "ScSe5", "space_group": "Cmcm", "property": "orbital make-up of the electronic states", "method": {"name": "r²SCAN+rVV10, with Löwdin's projections of the states", "program": "our DFT code", "known_error": "In our tests on 61 crystals, our DFT code and VASP agreed within 0.05 eV on a centre and 1 point on a share nine times in ten, but another choice of orbitals often changes a share by 10 to 60% of itself, and typically moves a centre by 0.1 eV, or by 0.3 for an early metal's d and 0.7 for a metal's p."}, "notes": ["Our DFT code projects the states on free atoms' orbitals, made orthogonal by Löwdin's method, and our own script averages over energy, so counts and shares are approximate.", "A shell's centre is the mean energy of the middle 80% of its filled states, over all its element's atoms, and its marks are the means around their 10% and 90% points. Its count includes its share of the bonds, so a formally empty shell has one too.", "Energies are from the Fermi level, and states are counted down to −17 eV. A shell may have gaps between its marks, so its centre is a mean and needn't be a level. Weight in a distant band can pull a mark far out, and the centre too.", "Densities of states are of both spins, and are converged to about 5%, except beside narrow peaks and in dips. Those at the Fermi level are averaged over about 0.1 eV, so beside a steep edge they take in its tail.", "The rest of the states lies in shells that aren't named, such as most elements' outer s, or in no orbital, as between the atoms. Most metals' empty p shells aren't projected on, so their neighbours' counts and shares take in part of that weight.", "The d shell of Sc is wide enough to take in part of the neighbours' states, so its weight in the filled states and at the Fermi level can be too high.", "These states are calculated without spin–orbit coupling, which would split Se 4p."], "structure": {"cell": {"a": 3.52, "b": 14.296, "c": 12.259}, "sites": [["Sc", "4c", 0, 0.1765, 0.25], ["Se", "4c", 0, 0.82, 0.25], ["Se", "8f", 0, 0.2835, 0.0632], ["Se", "8f", 0, 0.449, 0.6554]], "relaxed_in": "r²SCAN+rVV10", "starting_structure": "a calculated one from the Alexandria database"}, "values": {"filled_shells": {"Sc 3d": {"electrons_per_atom": 1.8, "centre_eV": null, "lower_mark_eV": null, "upper_mark_eV": -0.5}, "Se 4p": {"electrons_per_atom": 4.2, "centre_eV": -2.83, "lower_mark_eV": -6.0, "upper_mark_eV": -0.7}}, "states_at_the_fermi_level_per_eV_per_atom": 0.22, "mean_states_per_eV_per_atom_in_ranges_from_the_fermi_level": {"−1.5 to 0 eV": 0.71, "−0.3 to 0 eV": 0.32, "0 to 0.3 eV": 0.25, "0 to 1.5 eV": 0.15}, "shares_at_the_fermi_level_percent": {"Se 4p": 85, "Sc 3d": 10, "the rest": 5}, "states_at_the_fermi_level_per_eV_per_atom_of_its_element": {"Sc 3d": 0.13, "Se 4p": 0.23}}, "ground_state": {"method": "r²SCAN+rVV10", "program": "our DFT code", "energy_above_hull_meV_per_atom": 128, "magnetic_order": "none"}, "notes_on_the_results": {"notes": ["Part of Sc 3d lies far down, among the s bands, which pull its lower mark down to −9.5 eV, and can pull its centre too, which comes out at −2.36 eV, so neither is given as a value.", "Within 1.5 eV of the Fermi level the density of states, per eV and atom and averaged over about 0.1 eV, is highest (1.01) at −0.60 eV. Within 1.5 eV of the Fermi level it is lowest (0.005) at +1.10 eV."]}, "run_times": {"this_property": ["Our DFT code, r²SCAN+rVV10 single point with density of states (12 atoms, 300 k-points, 2,166-point k-mesh for the density of states): 56 s on 16 vCPUs (AMD EPYC)."]}}